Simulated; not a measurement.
{"formula": "K6AuBr5", "space_group": "C2/m", "property": "refractive index and optical absorption", "method": {"name": "r²SCAN+rVV10 by independent particles, moved to HSE06's gap, without excitons, local fields, phonons or spin–orbit coupling", "program": "dft", "known_error": "In our tests on 54 crystals with direct gaps over 1.2 eV, it missed the refractive index measured below the gap by 3% on average, while Abbe numbers were about a quarter too high, and absorption near the edge was often only half the measured."}, "notes": ["The onsets rest on HSE06's gap, which is too narrow in such halides, and leave out excitons, which lower a real edge and so take back part of that error. In our tests on five, that gap lay from 1.5 eV under the measured edge of absorption to 0.3 above it.", "Coordinates of k are in the reciprocal axes of the conventional cell.", "The remaining notes are on the crystal's structure and ground state.", "In our tests on compounds of Rh, Ir, Pd, Pt or Au with oxygen or a halogen, the gap in r²SCAN+rVV10 was typically 30 to 50% narrower than HSE06's, which may itself be too wide.", "With spin–orbit coupling a gap in r²SCAN+rVV10 is usually too narrow, so it needn't be nearer the real one than the gap without."], "caution": "Some of these results are doubtful; see the notes after them.", "structure": {"cell": {"a": 8.021, "b": 13.892, "c": 8.02, "beta": 109.47}, "sites": [["K", "4i", 0.2523, 0, 0.7488], ["K", "8j", 0.2482, 0.332, 0.7486], ["Au", "2a", 0, 0, 0], ["Br", "2d", 0, 0.5, 0.5], ["Br", "4g", 0, 0.3332, 0], ["Br", "4h", 0, 0.1658, 0.5]], "relaxed_in": "r²SCAN+rVV10", "starting_structure": "a calculated one from the Alexandria database"}, "values": {"refractive_index_at_long_wavelengths": 1.72, "electronic_permittivity": 2.95, "refractive_index_at_589_nm": 1.76, "birefringence_at_long_wavelengths": 0.0, "birefringence_at_589_nm": 0.0, "abbe_number": 21, "onset_of_direct_absorption_at_1_per_μm_eV": 4.65, "onset_above_band_gap_eV": 0.03, "onset_of_direct_absorption_at_10_per_μm_eV": 4.69, "direct_absorption_at_589_nm_per_μm": 0, "efficiency_of_an_ideal_solar_cell_0.5_μm_thick_by_direct_absorption_percent": 0.0}, "ground_state": {"method": "r²SCAN+rVV10", "program": "dft", "energy_above_hull_meV_per_atom": 25, "magnetic_order": "none"}, "notes_on_the_results": {"notes": ["Every transition is moved up by 0.30 eV, which makes the least direct gap 4.65 eV, as in HSE06. The band gap in HSE06 is 4.63 eV, and without phonons nothing is absorbed between the two.", "The transition across r²SCAN+rVV10's least direct gap, at the zone-boundary point k = (0, 0, 0.5), is allowed: its Kane energy 2|p|²/m is 2.70 eV, as a mean over polarisations.", "Up to 12 eV, the mean ε₂, smoothed by 0.1 eV, has 5 peaks, of which the lowest in energy and the most prominent are 3.6 at 4.9 eV, 4.0 at 5.2 eV, 3.2 at 8.1 eV and 3.7 at 10.6 eV.", "Spin–orbit coupling, which is left out, narrows the least direct gap by 0.10 eV, and may move the onsets by as much."]}, "run_times": {"this_property": ["HSE06 single point with band energies (12 atoms, 18 k-points, bands at 7 k-points): 24 s on 16 vCPUs (Intel Xeon).", "r²SCAN+rVV10 single point with independent-particle optics (12 atoms, 36 k-points, 126 bands, k·p interpolation between the k-points): 72 s on 4 vCPUs (Intel Xeon).", "r²SCAN+rVV10 single point with independent-particle optics (12 atoms, 36 k-points, 1 k-point for the optics, 34 empty bands): 43 s on 4 vCPUs (Intel Xeon).", "Together these used 14 vCPU-minutes."]}}